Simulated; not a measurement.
{"formula": "Na2RuNbO6", "space_group": "P2_1/c", "property": "relaxed structure and formation energy", "method": {"name": "r²SCAN", "program": "dft", "known_error": "On oxides and halides in our tests, it missed measured formation enthalpies by 0.07 eV per atom and volumes by 1% on average. Its competing phases and elements may have used any of our builds. Put on one zero, their energies agreed within 0.13 meV per atom in nine of ten, but about one magnetic run in fifty ended in another state."}, "notes": ["A learned potential took the relaxation's first steps, and DFT finished it. No distortion of lower symmetry was looked for, except any that an order of spins or orbitals brings, so the crystal may be unstable against one.", "The hull is built from a list of measured and predicted phases of these elements, in the same method. Most of those were relaxed by a learned potential and then loosely by DFT, which in a few left the potential's cell as it was.", "In our tests the cohesive energies of 22 transition metals missed by 0.4 eV per atom on average, and a compound carries its elements' errors in proportion.", "A label such as O1 counts that element's sites, in the structure's order.", "The formation energy is relative to bcc Na, hcp Ru, bcc Nb and O₂ molecules.", "Our list of phases has no other structure of this formula, so none was compared.", "Without a U, r²SCAN can turn an insulating oxide or halide with moments into a metal.", "The calculation leaves out spin–orbit coupling, which is strong on Ru, and can change or remove the moments, and with them the order and any gap.", "r²SCAN can give a metal moments that are too large, or that the real one lacks, and can choose the wrong order."], "caution": "Some of these results are doubtful; see the notes after them.", "structure": {"cell": {"a": 5.393, "b": 5.438, "c": 9.384, "beta": 125.05}, "sites": [["Na", "4e", 0.2464, 0.0275, 0.7498], ["Ru", "2a", 0, 0, 0], ["Nb", "2d", 0.5, 0, 0.5], ["O", "4e", 0.1742, 0.2122, 0.4685], ["O", "4e", 0.2566, 0.7072, 0.4682], ["O", "4e", 0.3093, 0.0121, 0.2472]], "relaxed_in": "r²SCAN", "before_relaxation": {"source": "a calculated one from the Open Quantum Materials Database", "space_group": "P2_1/c", "cell": {"a": 5.409, "b": 5.474, "c": 9.41, "beta": 125.01}, "sites": [["Na", "4e", 0.243, 0.0304, 0.7494], ["Ru", "2a", 0, 0, 0], ["Nb", "2d", 0.5, 0, 0.5], ["O", "4e", 0.1694, 0.2134, 0.4639], ["O", "4e", 0.2517, 0.7075, 0.4642], ["O", "4e", 0.3172, 0.0124, 0.2467]]}}, "values": {"formation_energy_eV_per_atom": -2.065, "energy_above_hull_meV_per_atom": 10, "cohesive_energy_eV_per_atom": 5.26, "band_gap_eV": 0.0, "states_at_fermi_level_per_eV_per_atom": 0.03, "unenhanced_sommerfeld_coefficient_mJ_per_K2_per_mol_of_atoms": 0.06, "density_g_per_cm3": 4.95, "volume_Å3_per_atom": 11.26, "magnetic_order": "antiferromagnetic", "kind_of_order_is_decided_in_this_method": true, "net_moment_μB_per_formula_unit": 0.0, "dimensions_of_bonding": 3, "is_polar": false, "nearest_neighbours_Å": {"Ru–O": 1.93, "Nb–O": 1.97, "Na–O": 2.39}, "neighbours": {"Na": "10 O at 2.39 to 3.02 Å [2 more O at 3.19 Å]", "Ru": "6 O (4 at 1.93 and 2 at 1.94 Å) [RuO₆ octahedron]", "Nb": "6 O (4 at 1.97 and 2 at 1.98 Å) [NbO₆ octahedron]", "O1": "1 Ru at 1.93 Å, 1 Nb at 1.98 Å (Ru–O–Nb 157°) and 3 Na (1 at 2.39, 1 at 2.64 and 1 at 2.70 Å)", "O2": "1 Ru at 1.94 Å, 1 Nb at 1.97 Å (Ru–O–Nb 157°) and 3 Na (1 at 2.39, 1 at 2.64 and 1 at 2.69 Å)", "O3": "1 Ru at 1.93 Å, 1 Nb at 1.97 Å (Ru–O–Nb 160°) and 4 Na (2 at 2.39 to 2.53 and 2 at 2.96 to 3.02 Å)"}, "shortest_distances_of_other_pairs_Å": {"Na–Ru": 3.21, "Na–Nb": 3.21, "Na–Na": 3.8, "Ru–Nb": 3.83}, "lowest_mixture_of_other_formulas": [{"formula": "NaNbO3", "space_group": "R3c", "share_of_atoms": 0.5, "formation_energy_eV_per_atom": -2.741, "structure_is_from": "the Materials Project"}, {"formula": "NaRuO3", "space_group": "R-3", "share_of_atoms": 0.5, "formation_energy_eV_per_atom": -1.409, "structure_is_from": "our own calculations"}], "energy_above_that_mixture_meV_per_atom": 10}, "notes_on_the_results": {"notes": ["The states at the Fermi level are averaged over about 0.1 eV. Its bands overlap so little that this average may be what gives it most of them, so they and the Sommerfeld coefficient are only rough.", "Through its 10 O, Na shares faces with 2 Na, 2 Ru and 2 Nb, edges with 4 Na, 2 Ru and 2 Nb, and corners with 8 Na. Through its 6 O, Ru shares faces with 4 Na, edges with 4 Na, and corners with 6 Nb. Through its 6 O, Nb shares faces with 4 Na, edges with 4 Na, and corners with 6 Ru.", "Any gap is under 0.05 eV, as the valence and conduction bands touch or nearly do."]}, "run_times": {"relaxation_and_ground_state": ["The learned potential PET-MAD, first guess at the structure, which DFT may not use (20 atoms): 11 s on 4 vCPUs (AMD EPYC).", "r²SCAN single point, 2 runs (20 atoms): 24 s (36 k-points, spin-polarised) and 27 s (108 k-points, light settings) on 4 vCPUs (Intel Xeon).", "r²SCAN single point, 13 runs (spin-polarised): from 6 s (20 atoms, 108 k-points, light settings) to 86 s (40 atoms, 72 k-points, light settings) on 16 vCPUs, summing to 7.5 min.", "r²SCAN relaxation, 2 runs (20 atoms, 200 k-points, spin-polarised): 24 s (6 steps) and 58 s (5 steps) on 16 vCPUs.", "r²SCAN single point with band energies, 2 runs (20 atoms, 392 k-points, spin-polarised): 54 s (bands at 437 k-points) and 68 s (bands at 21 k-points) on 16 vCPUs.", "Together these used 3.0 vCPU-hours."]}}